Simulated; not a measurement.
{"material": "amorphous Nb₄₇Ti₃₈Si₁₅ oxide", "family": "optical oxide films and glasses", "design": {"base": "Nb", "second": "Ti", "second_percent": 38, "third": "Si", "third_percent": 15, "fourth": null, "fourth_percent": 0}, "nominal_atomic_percent": {"Nb": 14.53, "O": 69.09, "Si": 4.64, "Ti": 11.75}, "method": "One cell of this glass, which learned potentials quenched from the melt and DFT then relaxed. One cell's values scatter about the glass's. Springs kept the hot anions from pairing. So fast a quench leaves more disorder than a real glass has, and the composition may really crystallise or unmix. VASP then calculated the cells in r²SCAN+rVV10 at one k-point, without spin. A cell counts as relaxed if no force is over 0.15 eV/Å. A learned potential proposes how the ions follow a strain or a field, and directions in which it slides are pinned. That can leave one cell's modulus a fifth too high. The moduli are Voigt's averages, an upper bound. Neighbours are counted within 1.32 times the cation's usual distance to its three nearest anions, and their means are over the cations. The mean bond length averages each kind of bond's median. The formation energy is from the elements' crystals and molecules, whose runs had their own cutoff and k-meshes, with no correction. The electrons' responses are plain r²SCAN's. The spectrum is of independent electrons on a finer mesh, with the empty bands raised by HSE06's shift. Tauc's line is fitted where α is 30,000 to 200,000 per cm, and no gap is given where it ends well below the cells' lowest transitions. The index is at 633 nm, from ε∞ in a finite field, with that spectrum's dispersion.", "check_against_measurements": {"summary": "Against measurements on dense films and bulk glasses of oxides and oxynitrides, this method's mean error, and its root-mean-square error in a change, were: density 1% low and 5% (45 cases); Young's modulus 18% low and 21% (29 cases); index 1% high and 3% (34 cases); dielectric constant κ 3% low and 37% (76 cases); Tauc gap 13% low and 23% (31 cases, and 1 with no value). Over amorphous materials of all sorts, they were 1% high and 2% for 50 bond lengths, and 1% high and 13% for 53 coordination numbers. No formation energy or thermal conductivity was compared.", "properties": {"density": {"bar": "met", "least_change_taken_as_resolved": "12%"}, "Young's modulus": {"bar": "missed, with an error in a change of 21% (23% among films), against a bar of 11% and 64% for predicting no change", "least_change_taken_as_resolved": "26%"}, "refractive index": {"bar": "missed, with an error in a change of 4.1% among films, against a bar of 3.5% and 19% for predicting no change", "least_change_taken_as_resolved": "7%"}, "dielectric constant κ": {"bar": "missed, with an error in a change of 37% (45% among films), against a bar of 15% and 90% for predicting no change", "least_change_taken_as_resolved": "57%"}, "Tauc gap": {"bar": "missed, with an error in a change of 23%, against a bar of 9% and 39% for predicting no change", "least_change_taken_as_resolved": "26%"}, "mean bond length": {"bar": "missed, with an error in a change of 2.7% among films, against a bar of 2% and 22% for predicting no change", "least_change_taken_as_resolved": "4%"}, "mean coordination number": {"bar": "missed, with an error in a change of 13% (15% among films), against a bar of 10% and 69% for predicting no change", "least_change_taken_as_resolved": "17%"}}}, "atoms_in_the_cell": {"Nb": 14, "O": 69, "Si": 5, "Ti": 12}, "density_g_per_cm3": 3.961, "youngs_modulus_gpa": 74.446, "mean_coordination": 5.29, "mean_bond_length_angstrom": 1.898, "formation_energy_ev_per_atom": -2.981, "static_dielectric_constant": 17.248, "refractive_index": 2.147, "tauc_gap_ev": 4.15, "bulk_modulus_gpa": 67.999, "shear_modulus_gpa": 28.252, "electronic_dielectric_constant": 4.373, "hse06_gap_between_levels_at_gamma_ev": 4.268, "failures": [], "structure_from_the_learned_potential": {"cubic_cell_side_angstrom": 10.926, "positions_angstrom": {"Nb": [[5.168, 5.8, 9.479], [1.655, 1.352, 2.416], [3.461, 9.949, 1.7], [10.415, 0.983, 8.369], [6.56, 10.65, 5.101], [7.926, 9.173, 2.199], [2.578, 7.31, 10.796], [9.549, 8.767, 7.026], [7.304, 0.172, 8.308], [8.205, 5.742, 5.841], [2.465, 8.108, 5.883], [9.373, 3.819, 8.795], [6.979, 3.679, 1.171], [0.48, 2.215, 5.395]], "O": [[7.161, 9.955, 9.739], [2.031, 5.433, 0.64], [4.606, 9.088, 3.112], [7.876, 10.729, 1.52], [1.6, 2.618, 3.927], [9.434, 6.713, 10.701], [10.576, 4.238, 0.805], [5.142, 8.651, 8.653], [1.052, 5.285, 3.06], [8.204, 4.323, 10.121], [3.245, 5.848, 9.421], [3.297, 0.422, 2.997], [4.948, 9.939, 0.49], [7.909, 5.3, 1.652], [5.257, 5.973, 7.518], [7.003, 9.563, 6.895], [2.009, 1.745, 6.392], [0.701, 7.419, 0.918], [5.956, 3.793, 2.76], [6.771, 6.942, 9.49], [10.813, 0.444, 6.526], [4.474, 8.423, 6.012], [7.523, 4.184, 4.974], [9.743, 8.732, 2.42], [9.555, 6.248, 4.637], [4.558, 7.264, 10.806], [7.103, 7.981, 0.887], [3.46, 10.787, 8.104], [8.42, 4.478, 7.349], [10.6, 2.651, 7.515], [2.295, 10.012, 5.695], [2.048, 3.012, 1.556], [9.303, 10.214, 8.315], [0.156, 4.128, 5.478], [4.49, 2.337, 6.693], [0.439, 8.757, 6.919], [9.517, 2.137, 4.77], [0.538, 0.493, 4.056], [6.954, 1.177, 3.93], [3.539, 1.907, 9.684], [5.144, 3.846, 8.816], [0.984, 0.365, 9.29], [5.292, 6.432, 3.112], [3.151, 7.1, 4.396], [7.109, 9.277, 3.923], [1.39, 9.965, 2.066], [2.642, 9.197, 10.598], [8.543, 2.629, 1.298], [8.498, 1.63, 8.652], [3.54, 4.701, 2.698], [0.862, 8.319, 4.317], [4.745, 4.581, 5.056], [10.849, 1.509, 1.569], [6.882, 6.967, 5.751], [2.742, 4.533, 7.277], [9.035, 7.028, 7.269], [9.444, 9.454, 5.326], [10.848, 4.954, 9.002], [5.969, 5.082, 0.128], [3.004, 7.798, 1.913], [1.238, 6.422, 6.173], [2.777, 7.524, 7.641], [7.426, 1.057, 6.351], [5.863, 1.239, 8.74], [4.82, 0.017, 5.377], [10.271, 2.342, 10.069], [1.123, 6.944, 9.53], [5.874, 2.52, 0.07], [2.662, 0.614, 0.708]], "Si": [[10.094, 2.666, 0.74], [4.114, 7.551, 3.168], [5.059, 2.39, 9.601], [4.923, 4.853, 3.477], [2.105, 4.563, 2.018]], "Ti": [[4.419, 4.124, 6.817], [1.836, 5.988, 7.985], [7.742, 6.302, 0.148], [7.822, 2.355, 5.017], [0.38, 5.676, 4.697], [0.392, 10.042, 5.189], [3.495, 0.732, 6.56], [5.863, 8.73, 10.316], [0.593, 8.432, 2.415], [2.712, 0.233, 9.786], [0.07, 5.811, 10.827], [5.705, 7.866, 7.075]]}}, "structure_relaxed_by_dft": {"cubic_cell_side_angstrom": 10.936, "positions_angstrom": {"Nb": [[5.208, 5.842, 9.492], [1.659, 1.353, 2.427], [3.464, 9.962, 1.702], [10.43, 0.995, 8.391], [6.539, 10.64, 5.097], [7.976, 9.181, 2.197], [2.603, 7.325, 10.798], [9.564, 8.794, 7.056], [7.3, 0.216, 8.285], [8.208, 5.754, 5.846], [2.45, 8.143, 5.867], [9.337, 3.792, 8.819], [6.966, 3.664, 1.169], [0.488, 2.212, 5.419]], "O": [[7.094, 9.97, 9.692], [2.039, 5.416, 0.622], [4.612, 9.106, 3.121], [7.948, 10.734, 1.502], [1.605, 2.619, 3.94], [9.474, 6.691, 10.759], [10.603, 4.203, 0.819], [5.139, 8.472, 8.68], [1.04, 5.297, 3.044], [8.184, 4.284, 10.169], [3.277, 5.925, 9.415], [3.287, 0.416, 3.009], [4.943, 9.945, 0.475], [7.891, 5.296, 1.671], [5.293, 5.957, 7.514], [6.944, 9.607, 6.892], [1.997, 1.745, 6.439], [0.734, 7.414, 0.903], [5.955, 3.793, 2.775], [6.841, 6.917, 9.526], [10.808, 0.439, 6.535], [4.457, 8.452, 5.988], [7.523, 4.175, 5.024], [9.787, 8.727, 2.434], [9.564, 6.236, 4.636], [4.597, 7.262, 10.888], [7.134, 8.017, 0.872], [3.522, 10.78, 8.111], [8.44, 4.531, 7.383], [10.612, 2.654, 7.534], [2.272, 10.04, 5.702], [2.05, 3.005, 1.567], [9.273, 10.269, 8.33], [0.184, 4.133, 5.498], [4.486, 2.349, 6.722], [0.444, 8.774, 6.939], [9.533, 2.139, 4.794], [0.541, 0.495, 4.056], [6.977, 1.156, 3.923], [3.524, 1.923, 9.662], [5.135, 3.88, 8.824], [1.002, 0.344, 9.268], [5.291, 6.441, 3.116], [3.125, 7.121, 4.379], [7.12, 9.305, 3.893], [1.406, 9.957, 2.043], [2.644, 9.191, 10.555], [8.54, 2.624, 1.31], [8.498, 1.689, 8.633], [3.533, 4.715, 2.703], [0.858, 8.356, 4.326], [4.743, 4.599, 5.062], [10.858, 1.489, 1.588], [6.889, 6.987, 5.731], [2.751, 4.553, 7.274], [9.03, 7.06, 7.266], [9.434, 9.469, 5.35], [10.842, 4.904, 9.055], [5.957, 5.077, 0.133], [3.011, 7.823, 1.905], [1.221, 6.447, 6.174], [2.775, 7.548, 7.621], [7.423, 1.057, 6.342], [5.873, 1.288, 8.737], [4.802, 0.056, 5.355], [10.263, 2.294, 10.094], [1.125, 6.927, 9.531], [5.84, 2.522, 0.079], [2.688, 0.603, 0.691]], "Si": [[10.093, 2.64, 0.753], [4.117, 7.565, 3.169], [5.043, 2.424, 9.603], [4.922, 4.86, 3.48], [2.102, 4.565, 2.016]], "Ti": [[4.427, 4.148, 6.831], [1.849, 6.016, 7.979], [7.781, 6.301, 0.172], [7.827, 2.344, 5.009], [0.383, 5.672, 4.7], [0.368, 10.066, 5.189], [3.509, 0.748, 6.576], [5.885, 8.725, 10.359], [0.622, 8.417, 2.406], [2.732, 0.232, 9.78], [0.101, 5.765, 10.834], [5.687, 7.857, 7.041]]}}, "run_times": ["melt and quench on the learned potential PET-MAD-S 1.6 (with VASP's single points, to correct its pressure), 6 runs (97 to 104 atoms): 3,859 to 7,152 s each on 4 vCPUs (AMD EPYC, Intel Xeon).", "r²SCAN+rVV10 relaxation in VASP, 6 runs (97 to 104 atoms): 317 to 1,439 s each on 16 vCPUs (AMD EPYC, Intel Xeon).", "r²SCAN response to a field in VASP, 4 runs (97 to 104 atoms): 2,032 to 3,286 s each on 16 vCPUs (AMD EPYC, Intel Xeon).", "r²SCAN response to a field in VASP (again, by damped steps, as the Born charges had missed their sum rule) (100 atoms): 5,256 s on 16 vCPUs (AMD EPYC).", "r²SCAN+rVV10 force constants in VASP, 4 runs (97 to 104 atoms): 764 to 1,082 s each on 16 vCPUs (AMD EPYC, Intel Xeon).", "r²SCAN+rVV10 elastic constants in VASP, 5 runs (97 to 104 atoms): 953 to 1,919 s each on 16 vCPUs (AMD EPYC, Intel Xeon).", "HSE06 levels in VASP, 4 runs (97 to 104 atoms): 242 to 351 s each on 16 vCPUs (AMD EPYC).", "r²SCAN optical spectrum in VASP, 4 runs (97 to 104 atoms): 615 to 704 s each on 16 vCPUs (AMD EPYC, Intel Xeon).", "r²SCAN+rVV10 elastic constants in VASP, with no result: 2,168 s on 16 vCPUs (AMD EPYC)."]}